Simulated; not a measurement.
{"formula": "K3NbSe4", "space_group": "Pnma", "property": "point defect", "of": {"defect": "As on Se's site", "site": ["Se", "4c", 0.4824, 0.25, 0.0848]}, "method": {"name": "r²SCAN+rVV10 supercell at one k-point, searched from several starting structures in PBEsol, corrected for its size, and set against HSE06's band edges", "program": "VASP 6.6.1, with our DFT code for the band edges and the permittivity, and pydefect 0.10.1 for the correction", "known_error": "Twenty-four acceptors' levels were 0.26 eV from measured ones on average, and mostly too deep, and localised holes were up to 0.8 eV too deep; formation energies were 0.5 eV off for Schottky and Frenkel pairs, nearly all in halides, and a like calculation of neutral oxygen vacancies was 0.8 eV off."}, "notes": ["Charges from +1 to −1 were calculated, in a supercell of 64 atoms whose images lie 13.6 Å apart. There, at one mean-value k-point, away from Γ, VASP relaxed 13 defect structures with PBEsol, and then, with r²SCAN+rVV10, the best at each charge that the defect held. A relaxation stops, often at its first step in the second functional, once it is predicted to gain under 4 meV more in the first or 8 meV in the second, and that gain is counted. One that runs out of steps may have up to 50 meV left. The size correction (after Kumagai and Oba) uses a static permittivity of 6.9 to 10.8 by axis. Of three sites it is on the one that is lowest at a charge of −1, by 0.02 and 0.05 eV in PBEsol. Its other charges were started only there, and on another site its levels may differ.", "The remaining notes are on the crystal's structure and ground state.", "The gap in r²SCAN+rVV10 is typically 20 to 30% too narrow, by our tests."], "caution": "Some of these results are doubtful; see the notes after them.", "values": {"host_band_gap_eV": 2.66, "stable_charges": [0, -1], "further_charges_may_be_stable": true, "transition_levels": [{"charges": "0/-1", "above_valence_band_eV": 1.49, "below_conduction_band_eV": 1.17, "kind": "hole localised at the defect"}], "formation_energy_with_fermi_level_at_valence_band_top_eV": {"0": 1.11, "-1": 2.6}, "formation_energy_with_fermi_level_in_mid_gap_eV": 1.11, "growth_for_these_energies": {"favours_the_defect": "most", "chemical_potentials_from_elements_at_0_K_eV": {"As": -0.06, "Se": -1.16}, "in_equilibrium_with": ["solid K₃As₇ from the Materials Project", "solid NbAs₂ from the Materials Project", "solid K₂Se from the Materials Project"]}, "unpaired_electrons": {"0": 1, "-1": 0}}, "structure": {"cell": {"a": 9.597, "b": 11.005, "c": 9.659}, "sites": [["K", "4c", 0.1298, 0.25, 0.0886], ["K", "8d", 0.0562, 0.5457, 0.2923], ["Nb", "4c", 0.2122, 0.25, 0.5156], ["Se", "4c", 0.19, 0.25, 0.7624], ["Se", "4c", 0.4824, 0.25, 0.0848], ["Se", "8d", 0.1657, 0.5698, 0.9479]], "relaxed_in": "r²SCAN+rVV10", "starting_structure": "a calculated one from the Materials Project"}, "ground_state": {"method": "r²SCAN+rVV10", "program": "our DFT code", "energy_above_hull_meV_per_atom": 0, "magnetic_order": "none"}, "notes_on_the_results": {"notes": ["Aligned by the mean electrostatic potential, HSE06's valence-band top lies 0.25 eV below r²SCAN+rVV10's, and its conduction-band bottom 0.29 eV above r²SCAN+rVV10's, whose gap is 2.12 eV with the supercell's settings. Unless it is said below, a deep level stays put while those edges move, so its depth changes by that edge's shift.", "At the level (0/−1) the hole is localised on and around one As (one with 6 K and 1 Nb neighbours). Its energy is taken from the orbital that it empties, in the distorted cell with that orbital filled, since r²SCAN would spread it out, and moves with the valence-band top from r²SCAN to HSE06. In our tests holes that spread this far over their neighbours came out 0.2 to 0.3 eV too deep in a cell of the usual size. It isn't known whether the defect can turn positive, since no starting structure put a second hole into the first one's distortion.", "At a charge of −1, it has 1 Nb at 2.38 Å, where Se had 1 Nb at 2.41 Å. At a charge of 0 the defect has the localised hole. 41% of its orbital is on one As, with 17% on one Se and 14% on one Nb nearby. The As's bond to Nb, of 2.38 Å, lengthens by 0.05 Å, and its 6 bonds to K, of 3.30 to 3.51 Å, lengthen by between 0.04 and 0.20 Å.", "The following capture's numbers are only for information, and aren't settled, since the carrier is loosely trapped, and in GaN such a one's emission came out 0.8 eV too low. At a charge of 0 the defect can capture an electron from the conduction-band bottom, which frees 1.17 eV. The atoms then move, by 2.8 amu^½ Å in mass-weighted distance, and give 0.39 eV to phonons, so the emission peaks at 0.78 eV. Of that relaxation, 0.17 eV is the correction for the cell's size, mostly for the ions' polarisation beyond it. The motion and its forces are only those within the cell. By the forces that set off that motion, the phonons' mean energy is 26 meV, and so the Huang–Rhys factor is 15. That makes the band 0.24 eV wide at half its height in the cold, and 0.35 eV at 300 K. The two states' parabolas cross 0.39 eV up, which is the classical barrier to capture without light. Any error in HSE06's gap passes into these energies.", "These further numbers aren't settled. A state at a charge of +1 isn't counted, since this method can't put a further, loosely held hole on the same footing as the trapped first one. If it is counted, then by r²SCAN+rVV10's own states, at +1, 0 and −1, without the trapped one, (+1/0) lies 0.38 eV above the valence-band top.", "With the Fermi level less than 0.06 eV below the conduction-band bottom its energy is below zero, so it would form until it had pushed the Fermi level back.", "Only the nearest neighbours are listed, so longer bonds may be left out. HSE06 often makes so wide a gap too narrow, by a few tenths of an eV or, in the widest, by over 2 eV, so levels may lie further from one edge or both than is given, and one just inside the true gap may be missed. The edges' error also passes into the formation energies of charged states, and of those with a shallow or localised carrier."]}, "run_times": {"this_property": ["Our DFT code, r²SCAN single point (32 atoms, 8 k-points): 24 s on 4 vCPUs (AMD EPYC).", "Our DFT code, r²SCAN single point (32 atoms, 36 k-points): 13 s on 16 vCPUs (AMD EPYC).", "Our DFT code, r²SCAN single point with band energies, 2 runs (32 atoms): 9 s (3×3×3 k-mesh, bands at 4 k-points) and 27 s (8 k-points, bands at 46 k-points) on 16 vCPUs (AMD EPYC).", "Our DFT code, r²SCAN single point with band energies (32 atoms, 8 k-points, bands at 4 k-points): 27 s on 4 vCPUs (AMD EPYC).", "Our DFT code, HSE06 single point (32 atoms, 4 k-points): 3.0 min on 32 vCPUs (Intel Xeon).", "Our DFT code, r²SCAN DFPT Γ-point phonons, permittivity and Born charges with their ground state (32 atoms, 3×3×3 k-mesh, further k-points of its own for the field's response): 7.2 min on 16 vCPUs (Intel Xeon).", "pydefect, finite-size charge corrections, 19 runs: 1 to 3 s each on 4 vCPUs (AMD EPYC), summing to 45 s.", "Its runs, timed or not, include those on the perfect crystal, and any on an element, but not those behind its hull of competing phases."]}}